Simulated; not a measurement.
{"molecule": "SnCl2(NHMe2)", "what": "The cross section and rate for the ionisation of dichloro(dimethylamine)tin by electrons, with its polarisability, in the gas", "formula": "C2H7Cl2NSn", "ligands": {"NHMe2": "dimethylamine"}, "about": "Each species is calculated as one molecule in vacuum, in its lowest form found. Molecules are chosen to fill series, and some have never been made.", "series": ["The ions of MCl2(NHMe2), in the gas", "The ions of SnCl2L (L neutral), in the gas"], "method": {"structure": "The lowest form found of the neutral, a singlet, from starts that the learned potential OrbMol-v2 proposed. It was relaxed in ωB97X-D3(BJ), in PySCF.", "cross_section": "The binary-encounter-Bethe (BEB) model of Kim and Rudd (Phys. Rev. A 50, 3954), a formula with no fitted constant, on the binding and kinetic energies of Hartree–Fock orbitals from PySCF 2.15.1. Those are in def2-TZVP. The level with the largest share (92%) of the orbital that ωB97X-D3(BJ)'s ion lacks is moved to ωB97M-V's vertical ionisation energy, as is any that lies above that, and the others keep Hartree–Fock's energies, which are often too deep. The rates depend strongly on those levels, so they're rougher than the peak. It's the total over all the ions that a collision gives, but leaves out excitation followed by autoionisation. Orbitals of like energies are listed together. Atoms beyond Ne have that basis uncontracted, and SBKJC core potentials, after Huo and Kim (Chem. Phys. Lett. 319, 576). Ionisation from those cores is left out.", "on_G₀W₀'s_levels": "The same sum, on ωB97X-D3(BJ)'s orbitals in that basis, with their binding energies from PySCF's G₀W₀ (density-fitted, by analytic continuation), and with no level moved. Each estimates a band of the photoelectron spectrum, without spin–orbit coupling, though beyond about 20 eV a real band often breaks up into satellites. Levels that DFT puts deeper than 40 eV only keep DFT's energies, and are marked so. A level's make-up is Löwdin's, in the free atoms' orbitals.", "dipole_and_polarisability": "ωB97M-V without its VV10 term, in PySCF, with all electrons in x2c-TZVPPall and diffuse functions. The polarisability is the electronic part alone, from the dipole in small static fields."}, "checks_against_measurements": ["On 13 measured peak cross sections of main-group molecules (etchants, CO2 and halides of Si, Ga, Ge and Sn), BEB on Hartree–Fock's levels is off by a mean of 1.54 Å² (20.6%), and it misses the limits that were set beforehand (20% in values, 50% in their differences, and 85% of those with the right sign). Its mean signed error is -9.8%, and its largest is 3.71 Å². Its differences between related molecules are 38% off, and 10 of the 11 that are clearly not zero have the right sign. On those 13, BEB on G₀W₀'s levels is off by 22.7%, and misses the limits too. On 7 more (alcohols, oxides of nitrogen and C2H2), which are too few to judge, the two are off by 12.5% and 20.6%, or 16.1% and 19.5% with a rough value for SiMe4.", "The rates, and the cross sections away from the peak, aren't checked.", "On 240 measured photoelectron bands up to 20 eV, of 50 small closed-shell molecules with no metal (matched in order), G₀W₀ is off by a mean of 0.24 eV (1.6%) and at most 1.0 eV, which passes the limit of 3% that was set beforehand. On 58 measured first bands of closed shells, many with heavy atoms, G₀W₀ is off by a mean of 0.15 eV (1.3%) and at most 0.5 eV, which passes the limit of 3% that was set beforehand. Radicals' aren't checked.", "On 16 measured polarisabilities (of hydrides, halides, three metallocenes and OsO4), ωB97M-V is off by a mean of 0.31 Å³ (3.6%), which passes the limit of 6% that was set beforehand, as do its trends. It had no case like this one, so this counts as unchecked."], "vertical_ionisation_energy_eV": {"ωB97M-V": 8.96, "PBE0-D3(BJ)": 8.8, "r²SCAN-D4": 8.72, "B2GP-PLYP-D3(BJ)": 8.97, "CCSD(T)": 9.03}, "Hartree–Fock_orbitals_[binding_eV,kinetic_eV,electrons]": [[9.1, 17.1, 2, "moved to the ionisation energy"], [11.3, 23.8, 2], [11.6, 23.0, 2], [11.7, 26.2, 2], [12.2, 20.5, 2], [12.8, 21.2, 2], [12.8, 32.2, 2], [15.3, 31.8, 4], [16.1, 19.9, 2], [16.1, 27.4, 2], [17.7, 35.0, 2], [18.8, 26.9, 2], [19.8, 31.3, 2], [24.8, 37.5, 2], [27.1, 36.7, 2], [28.2, 14.4, 4], [34.7, 47.1, 2], [307.2, 435.9, 4], [425.5, 601.9, 2]], "BEB_cross_section_Å²": {"10 eV": 0.255, "12 eV": 0.892, "15 eV": 3.12, "20 eV": 7.2, "30 eV": 12.9, "50 eV": 17.2, "70 eV": 17.9, "100 eV": 17.2, "200 eV": 13.2, "500 eV": 7.59, "1000 eV": 4.56}, "its_peak": {"eV": 68, "Å²": 17.9}, "BEB_rate_coefficient_for_Maxwellian_electrons_m³_per_s": {"kT = 2 eV": {"value": 5.6e-16, "with_the_methods'_highest_and_lowest_ionisation_energies": [5.4e-16, 6.1e-16]}, "kT = 3 eV": {"value": 4.2e-15, "with_the_methods'_highest_and_lowest_ionisation_energies": [4.2e-15, 4.5e-15]}, "kT = 5 eV": {"value": 2.6e-14, "with_the_methods'_highest_and_lowest_ionisation_energies": [2.6e-14, 2.7e-14]}, "kT = 10 eV": {"value": 1.3e-13, "with_the_methods'_highest_and_lowest_ionisation_energies": [1.3e-13, 1.3e-13]}}, "on_G₀W₀'s_levels": {"G₀W₀_levels_[binding_eV,kinetic_eV,electrons,make-up]": [[9.0, 19.2, 2, "37% Cl 3p, 31% Sn 5s"], [10.5, 24.1, 2, "99% Cl 3p"], [10.8, 23.2, 2, "98% Cl 3p"], [10.9, 27.4, 2, "81% Cl 3p"], [11.4, 20.2, 2, "87% Cl 3p"], [11.9, 31.9, 2, "33% N 2p, 31% Cl 3p"], [12.0, 21.3, 2, "85% Cl 3p"], [14.5, 32.6, 4, "47% C 2p, 34% H 1s"], [15.0, 18.8, 2, "32% Sn 5s, 30% Cl 3p"], [15.2, 28.1, 2, "60% C 2p, 37% H 1s"], [16.5, 36.1, 2, "46% C 2p, 31% N 2p"], [17.3, 26.1, 2, "35% C 2p, 28% N 2p"], [18.2, 31.7, 2, "37% N 2p, 32% C 2p"], [22.4, 38.4, 2, "35% H 1s, 28% C 2s"], [23.5, 16.4, 2, "83% Cl 3s"], [23.8, 13.6, 2, "85% Cl 3s"], [24.0, 36.7, 2, "44% C 2s, 27% H 1s"], [29.8, 47.8, 2, "48% N 2s"], [281.2, 435.5, 4, "99% C 1s", "DFT's"], [394.2, 601.4, 2, "100% N 1s", "DFT's"]], "BEB_cross_section_Å²": {"10 eV": 0.215, "12 eV": 1.25, "15 eV": 3.96, "20 eV": 8.67, "30 eV": 15.0, "50 eV": 19.6, "70 eV": 20.1, "100 eV": 19.1, "200 eV": 14.6, "500 eV": 8.3, "1000 eV": 4.96}, "its_peak": {"eV": 66, "Å²": 20.1}, "BEB_rate_coefficient_for_Maxwellian_electrons_m³_per_s": {"kT = 2 eV": 6.9e-16, "kT = 3 eV": 5.2e-15, "kT = 5 eV": 3.2e-14, "kT = 10 eV": 1.5e-13}, "agreement": "Its first level, at 9.04 eV, is 1% above ωB97M-V's vertical ionisation energy. Its peak is 12% above that on Hartree–Fock's levels, and its rate at kT = 3 eV is 24% above theirs."}, "in_ωB97M-V": {"dipole_moment_D": 6.01, "mean_polarisability_Å³": 16.1}, "atoms_in_ωB97X-D3(BJ)_Å": "Sn 0.000 0.000 0.000; Cl 0.207 -1.353 1.976; Cl -1.440 -1.504 -1.200; C 1.878 -1.184 -2.289; N 1.735 -1.322 -0.831; C 2.993 -1.091 -0.105; H 2.660 -1.855 -2.682; H 0.918 -1.415 -2.768; H 2.156 -0.145 -2.524; H 1.378 -2.249 -0.609; H 2.825 -1.257 0.967; H 3.310 -0.048 -0.260; H 3.793 -1.760 -0.462", "run_times": ["ωB97X-D3(BJ) relaxations of a neutral species, with its vibrations, and its single points in four functionals and with spin–orbit coupling, and its ions at that structure, its Hartree–Fock orbitals and its dipole in small fields, in PySCF (13 atoms): 525 s on 8 vCPUs (AMD EPYC).", "ωB97X-D3(BJ) single points of a neutral and its cation, with the neutral's Hartree–Fock orbitals and G0W0 levels, in PySCF (13 atoms): 127 s on 8 vCPUs (AMD EPYC)."]}